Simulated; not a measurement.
{"formula": "LiCeZr2N4", "space_group": "Cmcm", "property": "Bader charges", "method": {"name": "r²SCAN, with Bader's analysis of the density", "program": "our DFT code", "known_error": "In our tests on over 100 crystals, our DFT code's and VASP's mean charges of an element differed by 0.01 e in the median, and by about 0.3 e at most, in perchlorates, where our DFT code's match a calculation with all the electrons."}, "notes": ["A Bader charge is not an oxidation state: in a salt it's usually smaller, and in an alloy it also counts how the atoms share the space.", "Our own script averages the atoms' charges, and gives any maximum of the density on a bond between two like atoms of a non-metal or metalloid to those atoms.", "Electrons between the atoms, as in an electride, count as an atom's unless the density has a maximum there.", "The remaining notes are on the crystal's structure and ground state.", "r²SCAN leaves the 4f electron of trivalent Ce at the Fermi level, which can make an insulator a metal. A partly filled 4f shell has several states in r²SCAN, and a calculation can end in one that is up to 0.1 eV per atom above the lowest.", "r²SCAN can give a metal moments that are too large, or that the real one lacks, and can choose the wrong order."], "values": {"mean_charges_e": {"Li": 0.83, "Ce": 1.92, "Zr": 2.27, "N": -1.82}, "mean_basin_volumes_Å3": {"Li": 2.4, "Ce": 17.1, "Zr": 10.9, "N": 14.1}}, "structure": {"cell": {"a": 3.292, "b": 10.786, "c": 11.015}, "sites": [["Li", "4c", 0, 0.1596, 0.25], ["Ce", "4c", 0, 0.8934, 0.25], ["Zr", "8f", 0, 0.3669, 0.5561], ["N", "4a", 0, 0, 0], ["N", "4c", 0, 0.5577, 0.25], ["N", "8f", 0, 0.2654, 0.1123]], "relaxed_in": "r²SCAN", "starting_structure": "a calculated one from the Alexandria database"}, "ground_state": {"method": "r²SCAN", "program": "our DFT code", "energy_above_hull_meV_per_atom": 0, "magnetic_order": "antiferromagnetic"}, "run_times": {"this_property": ["Our DFT code, r²SCAN single point with Bader charges (32 atoms, 320 k-points, spin-polarised): 2.4 min on 16 vCPUs (Intel Xeon)."]}}